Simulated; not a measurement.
{"formula": "HfZr5Ru4", "space_group": "P4/mmm", "property": "relaxed structure and formation energy", "method": {"name": "r²SCAN", "program": "dft", "known_error": "On alloys and other crystals with few anions or none in our tests, it missed measured formation enthalpies by 0.05 eV per atom and volumes by 1.5% on average. Its competing phases and elements may have used any of our builds. Put on one zero, their energies agreed within 0.13 meV per atom in nine of ten, but about one magnetic run in fifty ended in another state."}, "notes": ["A learned potential took the relaxation's first steps, and DFT finished it. No distortion of lower symmetry was looked for, except any that an order of spins or orbitals brings, so the crystal may be unstable against one.", "The values with spin–orbit coupling rest on a further run, with no atom moved. All the others leave it out.", "The hull is built from a list of measured and predicted phases of these elements, in the same method. Most of those were relaxed by a learned potential and then loosely by DFT, which in a few left the potential's cell as it was.", "In our tests the cohesive energies of 22 transition metals missed by 0.4 eV per atom on average, and a compound carries its elements' errors in proportion.", "The states at the Fermi level are averaged over about 0.1 eV.", "A label such as Zr1 counts that element's sites, in the structure's order.", "The formation energy is relative to hcp Hf, ω-Zr (lower in r²SCAN than its usual form) and hcp Ru.", "Our list of phases has no other structure of this formula, so none was compared."], "structure": {"cell": {"a": 3.263, "c": 17.227}, "sites": [["Hf", "1a", 0, 0, 0], ["Zr", "1d", 0.5, 0.5, 0.5], ["Zr", "2h", 0.5, 0.5, 0.1216], ["Zr", "2h", 0.5, 0.5, 0.3103], ["Ru", "2g", 0, 0, 0.2169], ["Ru", "2g", 0, 0, 0.4055]], "relaxed_in": "r²SCAN", "before_relaxation": {"source": "a calculated one from the Alexandria database", "space_group": "P4/mmm", "cell": {"a": 3.273, "c": 17.337}, "sites": [["Hf", "1a", 0, 0, 0], ["Zr", "1d", 0.5, 0.5, 0.5], ["Zr", "2h", 0.5, 0.5, 0.1209], ["Zr", "2h", 0.5, 0.5, 0.3099], ["Ru", "2g", 0, 0, 0.2163], ["Ru", "2g", 0, 0, 0.4052]]}}, "values": {"formation_energy_eV_per_atom": -0.558, "energy_above_hull_meV_per_atom": 46, "cohesive_energy_eV_per_atom": 6.56, "band_gap_eV": 0.0, "states_at_fermi_level_per_eV_per_atom": 0.44, "unenhanced_sommerfeld_coefficient_mJ_per_K2_per_mol_of_atoms": 1.04, "density_g_per_cm3": 9.41, "volume_Å3_per_atom": 18.34, "magnetic_order": "none", "formation_energy_with_spin_orbit_eV_per_atom": -0.56, "band_gap_with_spin_orbit_eV": 0.0, "states_at_fermi_level_with_spin_orbit_per_eV_per_atom": 0.44, "dimensions_of_bonding": 3, "is_polar": false, "nearest_neighbours_Å": {"Zr–Ru": 2.81, "Hf–Zr": 3.12}, "neighbours": {"Hf": "8 Zr at 3.12 Å and 4 Hf at 3.26 Å", "Zr1": "8 Ru at 2.82 Å and 6 Zr (4 at 3.26 and 2 at 3.27 Å)", "Zr2": "4 Ru at 2.83 Å, 4 Hf at 3.12 Å and 5 Zr (1 at 3.25 and 4 at 3.26 Å)", "Zr3": "8 Ru (4 at 2.81 and 4 at 2.83 Å) and 6 Zr (1 at 3.25, 4 at 3.26 and 1 at 3.27 Å)", "Ru1": "8 Zr (4 at 2.81 and 4 at 2.83 Å) and 5 Ru (1 at 3.25 and 4 at 3.26 Å)", "Ru2": "8 Zr (4 at 2.82 and 4 at 2.83 Å) and 6 Ru (1 at 3.25 and 5 at 3.26 Å)"}, "shortest_distances_of_other_pairs_Å": {"Hf–Ru": 3.74}, "lowest_mixture_of_other_formulas": [{"formula": "ZrRu", "space_group": "Pm-3m", "share_of_atoms": 0.4, "formation_energy_eV_per_atom": -0.72, "structure_is_from": "the Materials Project"}, {"formula": "HfZrRu2", "space_group": "Fm-3m", "share_of_atoms": 0.4, "formation_energy_eV_per_atom": -0.79, "structure_is_from": "the Materials Project"}, {"formula": "Zr", "share_of_atoms": 0.2}], "energy_above_that_mixture_meV_per_atom": 46}, "notes_on_the_results": {"notes": ["No lower state came from starting with parallel or opposed spins."]}, "run_times": {"relaxation_and_ground_state": ["The learned potential PET-MAD, first guess at the structure, which DFT may not use (10 atoms): 11 s on 4 vCPUs (Intel Xeon).", "r²SCAN single point, 11 runs: from 6 s (10 atoms, 162 k-points, light settings) to 30 s (10 atoms, 162 k-points, spin-polarised, light settings) on 4 vCPUs (AMD EPYC), summing to 2.7 min.", "r²SCAN single point, 2 runs (20 atoms, spin-polarised, light settings): 15 s (98 k-points) and 20 s (128 k-points) on 16 vCPUs (AMD EPYC).", "r²SCAN relaxation, 2 runs (10 atoms): 10 s (256 k-points, 4 steps) and 10 s (484 k-points, 3 steps) on 16 vCPUs (AMD EPYC).", "r²SCAN single point with band energies (10 atoms, 288 k-points, bands at 141 k-points): 11 s on 16 vCPUs (AMD EPYC).", "r²SCAN single point with density of states (10 atoms, 98 k-points, 784-point k-mesh for the density of states): 11 s on 4 vCPUs (AMD EPYC).", "r²SCAN+SOC single point with density of states (10 atoms, 98 k-points, 784-point k-mesh for the density of states): 22 s on 16 vCPUs (AMD EPYC).", "Together these used 36 vCPU-minutes."]}}